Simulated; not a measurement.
{"formula": "NbFe2", "space_group": "P6_3/mmc", "property": "relaxed structure and ground state", "method": {"name": "BLYP", "program": "dft", "in_general": "The crystal is relaxed with density functional theory in a plane-wave PAW code, using BLYP, a GGA functional, with spin. DFT starts from a learned potential's guess (PET-MAD or PET-OMat) where that lies near the starting structure, and from the starting structure too where the guess goes far. A few collinear magnetic orders are tried wherever a moment survives, and the relaxation keeps the starting symmetry unless such an order lowers it. All this is at 0 K, for perfectly ordered crystals, without zero-point energy, spin–orbit coupling, a Hubbard U or long-range dispersion forces."}, "caution": "Some of these results are doubtful; see the notes after them.", "values": {"volume_Å3_per_atom": 13.6, "density_g_per_cm3": 8.33, "formation_energy_eV_per_atom": -0.124, "band_gap_eV": 0.0, "magnetic_order": "ferrimagnetic", "net_spin_moment_μB_per_formula_unit": 1.0, "largest_atomic_spin_moment_μB": 1.68}, "structure": {"cell": {"a": 4.848, "c": 8.02}, "sites": [["Nb", "4f", "1/3", "2/3", 0.0629], ["Fe", "2a", 0, 0, 0], ["Fe", "6h", 0.8305, 0.661, 0.25]], "relaxed_in": "BLYP", "starting_structure": "a calculated one from the Materials Project", "before_relaxation": {"space_group": "P6_3/mmc", "cell": {"a": 4.777, "c": 8.078}, "sites": [["Nb", "4f", "1/3", "2/3", 0.0669], ["Fe", "2a", 0, 0, 0], ["Fe", "6h", 0.8297, 0.6594, 0.25]]}}, "notes_on_the_results": {"notes": ["Relaxed NbFe₂: space group P6_3/mmc, 12 atoms in the primitive cell, 13.60 Å³ per atom, 8.33 g/cm³", "Neighbours: Nb has 12 Fe (3 at 2.84, 6 at 2.85 and 3 at 2.86 Å) and 4 Nb (3 at 2.97 and 1 at 3.00 Å). Fe1 has 6 Fe at 2.46 Å and 6 Nb at 2.84 Å [icosahedron]. Fe2 has 6 Fe (2 at 2.38, 2 at 2.46 and 2 at 2.47 Å) and 6 Nb (4 at 2.85 and 2 at 2.86 Å) [icosahedron].", "Formation energy: −0.124 eV per atom, from bcc Nb (space group Im-3m) and ferromagnetic bcc Fe (space group Im-3m).", "Magnetism: undecided, since the lowest states are too close to rank with confidence. One has opposed spins and no net moment, and the results here are for another, which is ferrimagnetic, with a net moment of 1.00 μB per formula unit (μ₀M = 0.286 T). Spins are parallel out to 2.38 Å, and opposed in half of the Fe1–Fe2 pairs at 2.46 Å and in none of the Fe2–Fe2 pairs at 2.47 Å. The moments within atomic spheres, whose radii are about 0.4 of each atom's shortest bond and so grow with it, are Nb 0.05 and −0.12; Fe1 1.55; Fe2 1.68 and −1.30 μB.", "This is the lowest state found from 30 collinear starts. On the structure relaxed from parallel spins, rougher runs with fewer k-points give the states these energies in meV per Fe, by the share of pairs that are opposed: none of Fe2–Fe2 at 2.35 Å, all of Fe1–Fe2 at 2.46 Å and none of Fe1–Fe1 at 4.00 Å (0.9 to 1.6 μB on Fe), 0; this order (none of Fe2–Fe2 at 2.35 Å, half of Fe1–Fe2 at 2.46 Å and none of Fe1–Fe1 at 4.00 Å), +0.3; none of Fe2–Fe2 at 2.35 Å, half of Fe1–Fe2 at 2.46 Å and all of Fe1–Fe1 at 4.00 Å, +4.3; all of Fe2–Fe2 at 2.35 Å (1.3 μB on only half of the Fe), +21. With each relaxed and with the full k-points, this state lies 16.0 meV per Fe below parallel spins. The order that is lowest in the list ends 6.8 meV per Fe above this one. The list leaves out further states, from +8.9 up.", "This order shifts atoms by up to 0.03 Å, which is averaged out in the structure above.", "Band gap (BLYP): none, so it is a metal. The density of states at the Fermi level, averaged over about 0.1 eV, is 1.26 per eV per atom. Its spin polarisation is 5%, in favour of the majority spin."]}, "run_times": {"this_calculation": ["BLYP single point, 10 runs (12 atoms, spin-polarised): from 65 s to 6.0 min (both of those: 320 k-points, light settings) on 4 vCPUs, summing to 29 min.", "BLYP single point, 11 runs (spin-polarised, light settings): from 52 s to 6.0 min (both of those: 24 atoms, 160 k-points) on 16 vCPUs, summing to 31 min.", "BLYP relaxation, 7 runs (spin-polarised): from 11 s (12 atoms, 320 k-points, 6 steps) to 82 s (12 atoms, 320 k-points, 7 steps) on 16 vCPUs, summing to 4.0 min.", "BLYP single point, 15 runs (12 atoms): from 6 s (320 k-points, light settings) to 2.7 min (600 k-points, spin-polarised) on 4 vCPUs, summing to 12 min.", "BLYP single point, 3 runs (spin-polarised): from 16 s (12 atoms, 700 k-points) to 39 s (24 atoms, 350 k-points) on 16 vCPUs, summing to 78 s.", "BLYP single point, with its SCF unconverged (12 atoms, 320 k-points, spin-polarised, light settings): 2.0 min on 4 vCPUs (AMD EPYC).", "BLYP single point, with its SCF unconverged (12 atoms, 320 k-points, spin-polarised, light settings): 2.1 min on 16 vCPUs (AMD EPYC).", "BLYP single point with band energies (12 atoms, 700 k-points, bands at 128 k-points, spin-polarised): 77 s on 16 vCPUs (Intel Xeon).", "Together these used 13 vCPU-hours."]}}